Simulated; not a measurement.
{"formula": "HfRhIrCu", "space_group": "Pmmm", "property": "relaxed structure and formation energy", "method": {"name": "r²SCAN", "program": "dft", "known_error": "On alloys and other crystals with few anions or none in our tests, it missed measured formation enthalpies by 0.05 eV per atom and volumes by 1.5% on average. Its competing phases and elements may have used any of our builds. Put on one zero, their energies agreed within 0.13 meV per atom in nine of ten, but about one magnetic run in fifty ended in another state."}, "notes": ["A learned potential took the relaxation's first steps, and DFT finished it. No distortion of lower symmetry was looked for, except any that an order of spins or orbitals brings, so the crystal may be unstable against one.", "The values with spin–orbit coupling rest on a further run, with no atom moved. All the others leave it out.", "The hull is built from a list of measured and predicted phases of these elements, in the same method. Most of those were relaxed by a learned potential and then loosely by DFT, which in a few left the potential's cell as it was.", "In our tests the cohesive energies of 22 transition metals missed by 0.4 eV per atom on average, and a compound carries its elements' errors in proportion.", "The states at the Fermi level are averaged over about 0.1 eV.", "The formation energy is relative to hcp Hf, fcc Rh, fcc Ir and fcc Cu.", "Our list of phases has no other structure of this formula, so none was compared.", "This is the lowest state found from seven collinear starts."], "values": {"formation_energy_eV_per_atom": -0.667, "energy_above_hull_meV_per_atom": 25, "cohesive_energy_eV_per_atom": 6.37, "band_gap_eV": 0.0, "states_at_fermi_level_per_eV_per_atom": 0.9, "unenhanced_sommerfeld_coefficient_mJ_per_K2_per_mol_of_atoms": 2.11, "density_g_per_cm3": 15.15, "volume_Å3_per_atom": 14.72, "magnetic_order": "none", "formation_energy_with_spin_orbit_eV_per_atom": -0.665, "band_gap_with_spin_orbit_eV": 0.0, "states_at_fermi_level_with_spin_orbit_per_eV_per_atom": 0.92, "dimensions_of_bonding": 3, "is_polar": false, "nearest_neighbours_Å": {"Hf–Rh": 2.71, "Ir–Cu": 2.71}, "neighbours": {"Hf": "4 Rh at 2.71 Å, 4 Ir at 2.72 Å and 4 Cu at 2.83 Å [cuboctahedron]", "Rh": "4 Hf at 2.71 Å, 4 Cu at 2.72 Å and 4 Ir at 2.83 Å [cuboctahedron]", "Ir": "4 Cu at 2.71 Å, 4 Hf at 2.72 Å and 4 Rh at 2.83 Å [cuboctahedron]", "Cu": "4 Ir at 2.71 Å, 4 Rh at 2.72 Å and 4 Hf at 2.83 Å [cuboctahedron]"}, "shortest_distances_of_other_pairs_Å": {"Hf–Hf": 3.68, "Rh–Rh": 3.68, "Ir–Ir": 3.68, "Cu–Cu": 3.68}, "lowest_mixture_of_other_formulas": [{"formula": "HfRh2Cu", "space_group": "P4/mmm", "share_of_atoms": 0.5, "formation_energy_eV_per_atom": -0.692, "structure_is_from": "Alexandria"}, {"formula": "HfIr2", "space_group": "I4_1/amd", "share_of_atoms": 0.375, "formation_energy_eV_per_atom": -0.923, "structure_is_from": "OQMD"}, {"formula": "Cu", "share_of_atoms": 0.125}], "energy_above_that_mixture_meV_per_atom": 25}, "structure": {"cell": {"a": 3.684, "b": 3.98, "c": 4.014}, "sites": [["Hf", "1a", 0, 0, 0], ["Rh", "1f", 0.5, 0.5, 0], ["Ir", "1d", 0.5, 0, 0.5], ["Cu", "1g", 0, 0.5, 0.5]], "relaxed_in": "r²SCAN", "before_relaxation": {"source": "a calculated one from the Alexandria database", "space_group": "Pmmm", "cell": {"a": 3.726, "b": 4.014, "c": 4.036}, "sites": [["Hf", "1a", 0, 0, 0], ["Rh", "1f", 0.5, 0.5, 0], ["Ir", "1d", 0.5, 0, 0.5], ["Cu", "1g", 0, 0.5, 0.5]]}}, "run_times": {"relaxation_and_ground_state": ["The learned potential PET-MAD, first guess at the structure, which DFT may not use (4 atoms): 15 s on 4 vCPUs (AMD EPYC).", "r²SCAN single point, 17 runs: from 8 s (4 atoms, 560 k-points, light settings) to 28 s (8 atoms, 294 k-points, spin-polarised, light settings) on 4 vCPUs (AMD EPYC), summing to 4.6 min.", "r²SCAN relaxation (4 atoms, 672 k-points, 7 steps): 20 s on 4 vCPUs (AMD EPYC).", "r²SCAN relaxation, 3 runs (4 atoms, 3,432 k-points, 5 steps): from 20 s to 46 s (spin-polarised) on 16 vCPUs (AMD EPYC), summing to 1.8 min.", "r²SCAN single point with band energies (4 atoms, 700 k-points, bands at 576 k-points): 24 s on 4 vCPUs (AMD EPYC).", "r²SCAN single point with density of states (4 atoms, 2,304 k-points): 29 s on 4 vCPUs (AMD EPYC).", "r²SCAN+SOC single point with density of states (4 atoms, 2,304 k-points): 29 s on 16 vCPUs (AMD EPYC).", "Together these used 61 vCPU-minutes."]}}